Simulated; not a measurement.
{"formula": "MnAsSe4", "space_group": "C2/m", "property": "one free layer's structure and bands, and the energy to peel it off the crystal", "method": {"name": "r²SCAN+rVV10", "program": "dft", "known_error": "Layers with moments or a Hubbard U are all but untested against measurement, and in our tests of r²SCAN+rVV10 on others its exfoliation energies lay within the wide scatter of measurements for three crystals and 35% under the one measurement for a fourth, and of gapless layers only graphene has been compared, whose work function it put 0.3 eV too low."}, "notes": ["The layer's values leave out spin–orbit coupling.", "The free layer keeps the order of spins that it has within the crystal, and no other was tried.", "r²SCAN can give a metal moments that the real one lacks, so the layer's may be false, and so may the bands that it has with them.", "The shortest contact between the crystal's layers is Se–Se.", "The layer was relaxed with about 14 Å of vacuum between its images, keeping its symmetry, and wasn't tested for distortions or unstable vibrations. Its cell is converged to about 0.3% by its stress, with any steps made between relaxations in fixed cells.", "The space group and the ground state are the bulk crystal's, as are the sizes of the errors in the later notes, though their warnings about the method hold for the layer too.", "The remaining notes are on the crystal's structure and ground state.", "Without a U, r²SCAN+rVV10 can turn an insulating sulfide or selenide with moments into a metal, as r²SCAN did GaV₄S₈ in our tests, though most such metals had no gap in HSE06 either.", "r²SCAN+rVV10 can give a metal moments that are too large, or that the real one lacks, and can choose the wrong order."], "caution": "Some of these results are doubtful; see the notes after them.", "structure": {"free_layer": {"layer_group_in_its_standard_setting": "p2/m11", "cell": {"a": 3.562, "b": 6.244, "gamma": 90.0}, "columns": ["element", "x", "y", "height_Å", "moment_within_its_sphere_μB"], "atoms": [["Mn", 0.0, 0.0, 0.0, 3.0], ["As", 0.5, 0.5, 0.0, -0.02], ["Se", 0.0, 0.6862, -1.474, -0.11], ["Se", 0.5, 0.1558, -1.416, -0.13], ["Se", 0.5, 0.8442, 1.416, -0.13], ["Se", 0.0, 0.3138, 1.474, -0.11]], "relaxed_in": "r²SCAN+rVV10"}, "bulk_crystal": {"cell": {"a": 12.025, "b": 3.58, "c": 6.277, "beta": 99.12}, "sites": [["Mn", "2a", 0, 0, 0], ["As", "2d", 0, 0.5, 0.5], ["Se", "4i", 0.124, 0, 0.3515], ["Se", "4i", 0.3813, 0, 0.1194]], "relaxed_in": "r²SCAN+rVV10", "starting_structure": "a calculated one from the Alexandria database"}}, "values": {"exfoliation_energy_meV_per_Å2": 20.7, "exfoliation_energy_meV_per_atom": 77, "exfoliation_energy_from_a_better_stacking_meV_per_Å2": 20.9, "layer_band_gap_eV": 0.0, "layer_states_at_fermi_level_per_eV_per_atom": 0.25, "layer_work_function_eV": 5.53, "layer_magnetic_order": "ferromagnetic", "layer_net_moment_μB_per_formula_unit": 2.4, "layer_thickness_between_outermost_nuclei_Å": 2.95, "layer_strain_when_freed_percent": -0.5, "layer_spacing_in_the_crystal_Å": 5.94, "shortest_contact_between_layers_Å": 3.62}, "ground_state": {"method": "r²SCAN+rVV10", "program": "dft", "energy_above_hull_meV_per_atom": 46, "magnetic_order": "ferromagnetic"}, "notes_on_the_results": {"notes": ["By an estimate from runs of rigid layers, the crystal would gain 0.2 meV/Å² by sliding its layers to another stacking."]}, "run_times": {"this_property": ["r²SCAN+rVV10 single point, 11 runs (6 atoms, spin-polarised): from 13 s (144 k-points, cell with vacuum) to 67 s (1,584 k-points) on 16 vCPUs (AMD EPYC), summing to 8.8 min.", "r²SCAN+rVV10 relaxation in a fixed cell, 4 runs (6 atoms, 144 k-points, spin-polarised, cell with vacuum, 4 steps): 15 to 23 s each on 16 vCPUs (AMD EPYC), summing to 74 s.", "r²SCAN+rVV10 single point with band energies (6 atoms, 144 k-points, bands at 187 k-points, spin-polarised, cell with vacuum): 25 s on 16 vCPUs (AMD EPYC).", "Together these used 2.8 vCPU-hours."]}}